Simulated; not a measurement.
{"formula": "Zr6Fe2Zn", "space_group": "Immm", "property": "magnetic ground state among collinear orders", "method": {"name": "r²SCAN", "program": "dft", "known_error": "On metals of V to Ni other than oxides and halides in our tests, it told rightly whether a magnet has a net moment or is an antiferromagnet in 82 of 96, made strong magnets' net moments 14% too large on average, and gave moments to 13 of 22 that have no magnetic order. Its competing phases and elements may have used any of our builds. Put on one zero, their energies agreed within 0.13 meV per atom in nine of ten, but about one magnetic run in fifty ended in another state."}, "notes": ["The moments are spins alone, and a site's is that within a sphere whose radius is about 0.4 of its atom's shortest bond.", "A label such as Zr1 counts that element's sites, in the structure's order.", "r²SCAN puts the magnetic metals Cr, Fe and Co too low in energy beside many of their compounds, so one that has been made can seem unstable, most of all where that element is among its competing phases.", "Plain r²SCAN's moments in the antiferromagnetic metals that we tested were about right where the measured ones are large, but 1 to 2 μB too high where those are about 2 μB or less. Plain r²SCAN also gives moments, small or large, to many metals that have no magnetic order."], "caution": "Some of these results are doubtful; see the notes after them.", "structure": {"cell": {"a": 8.502, "b": 8.665, "c": 9.642}, "sites": [["Zr", "8l", 0, 0.3019, 0.2342], ["Zr", "8m", 0.1923, 0, 0.1764], ["Zr", "8n", 0.2891, 0.3112, 0], ["Fe", "4g", 0, 0.1702, 0], ["Fe", "4i", 0, 0, 0.3786], ["Zn", "2b", 0, 0.5, 0.5], ["Zn", "2d", 0.5, 0, 0.5]], "relaxed_in": "r²SCAN", "starting_structure": "a calculated one from the Alexandria database"}, "values": {"magnetic_order": "antiferromagnetic", "kind_of_order_is_decided_in_this_method": true, "net_moment_μB_per_formula_unit": 0.0, "site_moments_μB": {"Zr1": [0.13, -0.13], "Zr2": [0.14, -0.14], "Zr3": [0.1, -0.1], "Fe1": [1.28, -1.28], "Fe2": [1.54, -1.54]}, "list_of_orders": [{"order": "the ground state's order (spins opposed in none of the Fe2–Fe2 pairs at 2.33 Å, all of the Fe1–Fe1 pairs at 2.91 Å, half of the Fe1–Fe2 pairs at 4.00 Å, none at 5.22 Å and half of the Fe2–Fe2 pairs at 6.55 Å)", "energy_meV_per_magnetic_atom": -3.3}, {"order": "spins opposed in none of the Fe2–Fe2 pairs at 2.33 Å, none of the Fe1–Fe1 pairs at 2.91 Å, all of the Fe1–Fe2 pairs at 4.00 Å, none at 5.22 Å and all of the Fe2–Fe2 pairs at 6.55 Å", "energy_meV_per_magnetic_atom": -2.7}, {"order": "spins opposed in none of the Fe2–Fe2 pairs at 2.33 Å, all of the Fe1–Fe1 pairs at 2.91 Å, half of the Fe1–Fe2 pairs at 4.00 Å, all at 5.22 Å and half of the Fe2–Fe2 pairs at 6.55 Å", "energy_meV_per_magnetic_atom": -1.0}, {"order": "spins opposed in none of the Fe2–Fe2 pairs at 2.33 Å, none of the Fe1–Fe1 pairs at 2.91 Å, all of the Fe1–Fe2 pairs at 4.00 Å, all at 5.22 Å and none of the Fe2–Fe2 pairs at 6.55 Å", "energy_meV_per_magnetic_atom": 0}, {"order": "spins opposed in all of the Fe2–Fe2 pairs at 2.33 Å, none of the Fe1–Fe1 pairs at 2.91 Å, all of the Fe1–Fe2 pairs at 4.00 Å, half at 5.22 Å and half of the Fe2–Fe2 pairs at 6.55 Å", "energy_meV_per_magnetic_atom": 37}]}, "ground_state": {"method": "r²SCAN", "program": "dft", "energy_above_hull_meV_per_atom": 122}, "notes_on_the_results": {"notes": ["By their coarse meshes of k-points, the list's energies can be several meV off.", "Spins are parallel out to 2.34 Å, and opposed in all of the Fe1–Fe1 pairs at 2.95 Å and in half of the Fe1–Fe2 pairs at 3.94 Å.", "This is the lowest state found from 24 collinear starts. The list's distances and energies, per Fe, are from rougher runs with fewer k-points, on the structure relaxed from parallel spins. With the two compared states relaxed and with the full k-points, this state lies 18.9 meV per Fe below the state that parallel spins led to. Some spins of a parallel start turned over by themselves, so there is no relaxed parallel state to compare with. The list leaves out further states, from −0.8 up.", "In its magnetic order, a distortion strains the crystal by up to 0.3%, which is averaged out in the structure that is given."]}}